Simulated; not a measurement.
{"formula": "Ca5As2OS", "space_group": "Cmc2_1", "property": "refractive index and optical absorption", "method": {"name": "r²SCAN by independent particles, moved to HSE06's gap, without excitons, local fields, phonons or spin–orbit coupling", "program": "dft", "known_error": "In our tests on 54 crystals with direct gaps over 1.2 eV, it missed the refractive index measured below the gap by 3% on average, while Abbe numbers were about a quarter too high, and absorption near the edge was often only half the measured."}, "notes": ["The onsets share the error of HSE06's gap. In our tests on 150 semiconductors to which it gave 1 to 4 eV, HSE06 missed the measured gap by 0.3 eV on average, and was up to about 1 eV too narrow in ionic ones.", "Coordinates of k are in the reciprocal axes of the conventional cell.", "The remaining notes are on the crystal's structure and ground state.", "The gap in r²SCAN is typically 20 to 30% too narrow, by our tests."], "caution": "Some of these results are doubtful; see the notes after them.", "values": {"refractive_index_at_long_wavelengths": 2.52, "electronic_permittivity": 6.35, "refractive_index_at_589_nm": 2.84, "refractive_index_at_589_nm_by_polarisation": {"along a": 2.92, "along b": 2.74, "along c": 2.86}, "birefringence_at_long_wavelengths": 0.058, "birefringence_at_589_nm": 0.176, "abbe_number": null, "onset_of_direct_absorption_at_1_per_μm_eV": 1.94, "onset_above_band_gap_eV": 0.01, "onset_of_direct_absorption_at_10_per_μm_eV": 2.93, "direct_absorption_at_589_nm_per_μm": 2.9, "efficiency_of_an_ideal_solar_cell_0.5_μm_thick_by_direct_absorption_percent": 23.2}, "structure": {"cell": {"a": 4.186, "b": 16.77, "c": 11.892}, "sites": [["Ca", "4a", 0, 0.0084, 0], ["Ca", "4a", 0, 0.1337, 0.2242], ["Ca", "4a", 0, 0.1705, 0.5872], ["Ca", "4a", 0, 0.212, 0.8955], ["Ca", "4a", 0, 0.4635, 0.2417], ["As", "4a", 0, 0.3663, 0.535], ["As", "4a", 0, 0.3915, 0.9102], ["O", "4a", 0, 0.0368, 0.6744], ["S", "4a", 0, 0.2969, 0.2338]], "relaxed_in": "r²SCAN", "starting_structure": "a calculated one from the Alexandria database"}, "ground_state": {"method": "r²SCAN", "program": "dft", "energy_above_hull_meV_per_atom": 93, "magnetic_order": "none"}, "notes_on_the_results": {"notes": ["Every transition is moved up by 0.42 eV, which makes the least direct gap 1.93 eV, as in HSE06. That is also its band gap.", "The transition across r²SCAN's least direct gap, at the zone-boundary point k = (0, 1, 0), is allowed: its Kane energy 2|p|²/m is 2.21 eV, as a mean over polarisations (6.6 along a, 0.00 along b and 0.00 along c).", "Some polarisation reaches 1 per μm at 1.93 eV, and at 2.58 eV all of them do, a spread of 0.65 eV. By axis, it is first reached at 1.93 eV along a, 2.58 eV along b and 2.44 eV along c.", "Up to 9 eV, the mean ε₂, smoothed by 0.1 eV, has a peak of 9.1 at 4.2 eV.", "Light of 589 nm lies above the direct gap, so the index there is the real part of a complex one, which we haven't tested and which can change fast with the wavelength. The mean index rises by 0.1672 from 656 to 486 nm, for an Abbe number of 11.0, which doesn't count, since the crystal absorbs at or near those wavelengths.", "Sunlight (AM1.5G) offers 16.3 mA/cm² above the band gap of 1.93 eV, of which a film 500 nm thick on a mirror, with no reflection at its front, absorbs 15.5. With only the radiative loss of a perfect absorber with that gap, a film's efficiency would be 23.2%."]}, "run_times": {"this_property": ["HSE06 single point with band energies (18 atoms, 24 k-points, bands at 3 k-points): 32 s on 16 vCPUs (AMD EPYC).", "r²SCAN single point with independent-particle optics (18 atoms, 81 k-points, 220 bands, k·p interpolation between the k-points): 2.7 min on 4 vCPUs (AMD EPYC).", "r²SCAN single point with independent-particle optics (18 atoms, 81 k-points, 1 k-point for the optics, 81 empty bands): 73 s on 4 vCPUs (AMD EPYC).", "Together these used 24 vCPU-minutes."]}}